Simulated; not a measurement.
{"formula": "UZrS4", "space_group": "C2/m", "property": "magnetic ground state among collinear orders", "method": {"name": "r²SCAN+rVV10", "program": "dft", "known_error": "On compounds of Ce, Yb and the actinides in our tests, it told rightly whether a magnet has a net moment or is an antiferromagnet in 29 of 41, and gave moments to 30 of 43 that have no magnetic order. Its competing phases and elements may have used any of our builds. Put on one zero, their energies agreed within 0.13 meV per atom in nine of ten, but about one magnetic run in fifty ended in another state."}, "notes": ["The moments are spins alone, and a site's is that within a sphere whose radius is about 0.4 of its atom's shortest bond.", "A label such as S1 counts that element's sites, in the structure's order.", "The values with spin–orbit coupling rest on a further run, with no atom moved and the spins started along c. All the others leave it out. A small change in an actinide's spin doesn't show that the coupling matters little.", "The polarisation is averaged over about 0.1 eV.", "A partly filled 5f shell has several states in r²SCAN, and a calculation can end in one that is up to 0.1 eV per atom above the lowest, with another gap and another ranking of the magnetic orders.", "The moments on uranium are the spins alone, without the orbital moment, which opposes the spin and is usually as large or larger. The real moments on uranium, and their order, may be quite different, or they may vanish.", "r²SCAN+rVV10 can give a metal moments that are too large, or that the real one lacks, and can choose the wrong order."], "caution": "Some of these results are doubtful; see the notes after them.", "values": {"magnetic_order": "ferromagnetic", "kind_of_order_is_decided_in_this_method": false, "net_moment_μB_per_formula_unit": 2.0, "magnetisation_T": 0.15, "site_moments_μB": {"U": 1.84, "Zr": 0.05, "S1": -0.04, "S2": -0.06}, "spin_polarisation_at_fermi_level_percent": 100, "whole_band_gap_of_the_insulating_spin_eV": 1.85, "with_spin_orbit": {"sizes_of_spin_moments_μB": {"U": 1.72}, "net_spin_moment_μB_per_formula_unit": 1.9}, "without_it_on_the_same_k_points": {"sizes_of_spin_moments_μB": {"U": 1.85}, "net_spin_moment_μB_per_formula_unit": 2.0}, "list_of_orders": [{"order": "parallel spins", "energy_meV_per_magnetic_atom": 0}, {"order": "spins opposed in none of the U–U pairs at 3.88 Å, half at 6.27 Å and none at 6.67 Å", "energy_meV_per_magnetic_atom": 0.5}, {"order": "spins opposed in none of the U–U pairs at 3.88 Å, all at 6.27 Å and none at 6.67 Å", "energy_meV_per_magnetic_atom": 0.9}, {"order": "spins opposed in none of the U–U pairs at 3.88 Å, all at 6.27 Å and all at 6.67 Å", "energy_meV_per_magnetic_atom": 30}, {"order": "spins opposed in all of the U–U pairs at 3.88 Å, half at 6.27 Å and all at 6.67 Å", "energy_meV_per_magnetic_atom": 40}]}, "structure": {"cell": {"a": 11.935, "b": 3.876, "c": 6.674, "beta": 101.4}, "sites": [["U", "2a", 0, 0, 0], ["Zr", "2d", 0, 0.5, 0.5], ["S", "4i", 0.1188, 0, 0.3862], ["S", "4i", 0.3794, 0, 0.1384]], "relaxed_in": "r²SCAN+rVV10", "starting_structure": "a calculated one from the Alexandria database"}, "ground_state": {"method": "r²SCAN+rVV10", "program": "dft", "energy_above_hull_meV_per_atom": 76}, "notes_on_the_results": {"notes": ["By their coarse meshes of k-points, the list's energies can be several meV off.", "The magnetic order is undecided, since the lowest states are too close to rank with confidence. One of them has opposed spins and no net moment, and the values are for another.", "This is the lowest state found from 12 collinear starts. The list's distances and energies, per U, are from rougher runs with fewer k-points, on the structure relaxed from parallel spins. With the two compared states relaxed and with the full k-points, the best other state of short period (spins opposed in none of the pairs at 3.88 Å, all at 6.27 Å and none at 6.67 Å) lies 1.4 meV per U higher. An order that turns over less often, as with two layers up and two down, or unevenly, as with one spin in four, lies closer to parallel spins, at +0.7 meV per U with the full k-points, but isn't counted as the best other state. The list leaves out further states, from +33 up.", "It is a half-metal, with its gap in the minority spin. r²SCAN puts the filled 5f levels of uranium too high and the empty ones too low, which can close a gap, and then makes its magnetic order and spin polarisation unreliable."]}}